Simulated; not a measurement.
{"formula": "KLi3PbO4", "space_group": "P-1", "property": "infrared spectrum", "method": {"name": "r²SCAN, from the harmonic vibrations at Γ and the Born charges", "program": "dft", "known_error": "In our tests of r²SCAN on 200 measured infrared and Raman lines of 41 crystals, half of the frequencies were within 1.6% and nine in ten within 7%, soft ones worst, but no intensity was compared with a measurement."}, "notes": ["By symmetry, the optical modes are 27Ag, seen in Raman spectra alone; and 24Au, seen in infrared spectra alone.", "Only a few kinds of bond are examined in naming a mode's motion, so it may also stretch others.", "The lines are at their harmonic, transverse frequencies. Stability away from Γ wasn't calculated. Intensities are areas, averaged over directions and for a mole of the formula as it's written. A relative one has the largest as 100, and is null where symmetry forbids the line. Only the main shares of the kinetic energy are given.", "The values leave out spin–orbit coupling.", "The remaining notes are on the crystal's structure and ground state.", "The gap in r²SCAN is typically 20 to 30% too narrow, by our tests."], "caution": "Some of these results are doubtful; see the notes after them.", "structure": {"cell": {"a": 5.934, "b": 5.919, "c": 6.942, "alpha": 71.9, "beta": 73.08, "gamma": 88.25}, "sites": [["K", "2i", 0.011, 0.4888, 0.25], ["Li", "2i", 0.1279, 0.0514, 0.0927], ["Li", "2i", 0.1644, 0.0661, 0.5531], ["Li", "2i", 0.4607, 0.6834, 0.8452], ["Pb", "2i", 0.4936, 0.2435, 0.7037], ["O", "2i", 0.1719, 0.8807, 0.3657], ["O", "2i", 0.2328, 0.9397, 0.8327], ["O", "2i", 0.3281, 0.3446, 0.9702], ["O", "2i", 0.3615, 0.3622, 0.4353]], "relaxed_in": "r²SCAN", "starting_structure": "a measured one from the Crystallography Open Database"}, "values": {"infrared_active_lines": 24, "strongest_line_cm-1": 475, "its_intensity_km_per_mol": 570, "total_intensity_km_per_mol": 4453, "highest_polar_longitudinal_frequency_cm-1": 662, "lines": [{"frequency_cm-1": 82, "symmetry": "Ag", "relative_intensity": null, "raman_active": true, "kinetic_energy": "Pb 88%"}, {"frequency_cm-1": 97, "symmetry": "Ag", "relative_intensity": null, "raman_active": true, "kinetic_energy": "K 93%"}, {"frequency_cm-1": 99, "symmetry": "Au", "relative_intensity": 2, "raman_active": false, "kinetic_energy": "K 78%, Pb 17%"}, {"frequency_cm-1": 112, "symmetry": "Ag", "relative_intensity": null, "raman_active": true, "kinetic_energy": "Pb 83%"}, {"frequency_cm-1": 113, "symmetry": "Au", "relative_intensity": 4, "raman_active": false, "kinetic_energy": "K 83%"}, {"frequency_cm-1": 121, "symmetry": "Ag", "relative_intensity": null, "raman_active": true, "kinetic_energy": "Pb 81%"}, {"frequency_cm-1": 154, "symmetry": "Au", "relative_intensity": 21, "raman_active": false, "kinetic_energy": "O 40%, K 35%"}, {"frequency_cm-1": 156, "symmetry": "Ag", "relative_intensity": null, "raman_active": true, "kinetic_energy": "K 70%, O 22%"}, {"frequency_cm-1": 161, "symmetry": "Ag", "relative_intensity": null, "raman_active": true, "kinetic_energy": "O 62%, K 30%"}, {"frequency_cm-1": 166, "symmetry": "Ag", "relative_intensity": null, "raman_active": true, "kinetic_energy": "K 77%"}, {"frequency_cm-1": 178, "symmetry": "Au", "relative_intensity": 18, "raman_active": false, "kinetic_energy": "K 49%, O 31%"}, {"frequency_cm-1": 206, "symmetry": "Au", "relative_intensity": 35, "raman_active": false, "kinetic_energy": "O 67%"}, {"frequency_cm-1": 225, "symmetry": "Au", "relative_intensity": 39, "raman_active": false, "kinetic_energy": "O 64%, Li 20%"}, {"frequency_cm-1": 230, "symmetry": "Au", "relative_intensity": 2, "raman_active": false, "kinetic_energy": "O 84%"}, {"frequency_cm-1": 233, "symmetry": "Ag", "relative_intensity": null, "raman_active": true, "kinetic_energy": "O 89%"}, {"frequency_cm-1": 246, "symmetry": "Au", "relative_intensity": 19, "raman_active": false, "kinetic_energy": "O 81%"}, {"frequency_cm-1": 252, "symmetry": "Ag", "relative_intensity": null, "raman_active": true, "kinetic_energy": "O 87%"}, {"frequency_cm-1": 260, "symmetry": "Ag", "relative_intensity": null, "raman_active": true, "kinetic_energy": "O 82%, Li 17%"}, {"frequency_cm-1": 292, "symmetry": "Ag", "relative_intensity": null, "raman_active": true, "kinetic_energy": "O 77%, Li 22%"}, {"frequency_cm-1": 311, "symmetry": "Au", "relative_intensity": 5, "raman_active": false, "kinetic_energy": "O 75%, Li 24%"}, {"frequency_cm-1": 317, "symmetry": "Au", "relative_intensity": 2, "raman_active": false, "kinetic_energy": "O 86%"}, {"frequency_cm-1": 324, "symmetry": "Ag", "relative_intensity": null, "raman_active": true, "kinetic_energy": "O 84%"}, {"frequency_cm-1": 346, "symmetry": "Ag", "relative_intensity": null, "raman_active": true, "kinetic_energy": "O 64%, Li 34%"}, {"frequency_cm-1": 363, "symmetry": "Ag", "relative_intensity": null, "raman_active": true, "kinetic_energy": "Li 59%, O 40%", "motion": "stretches Li–O"}, {"frequency_cm-1": 365, "symmetry": "Au", "relative_intensity": 34, "raman_active": false, "kinetic_energy": "Li 52%, O 48%", "motion": "stretches Li–O"}, {"frequency_cm-1": 368, "symmetry": "Ag", "relative_intensity": null, "raman_active": true, "kinetic_energy": "Li 61%, O 36%", "motion": "stretches Li–O"}, {"frequency_cm-1": 370, "symmetry": "Au", "relative_intensity": 6, "raman_active": false, "kinetic_energy": "Li 85%", "motion": "stretches Li–O"}, {"frequency_cm-1": 382, "symmetry": "Ag", "relative_intensity": null, "raman_active": true, "kinetic_energy": "Li 70%, O 30%", "motion": "stretches Li–O"}, {"frequency_cm-1": 388, "symmetry": "Au", "relative_intensity": 32, "raman_active": false, "kinetic_energy": "O 61%, Li 37%"}, {"frequency_cm-1": 399, "symmetry": "Au", "relative_intensity": 86, "raman_active": false, "kinetic_energy": "Li 69%, O 30%", "motion": "stretches Li–O"}, {"frequency_cm-1": 406, "symmetry": "Ag", "relative_intensity": null, "raman_active": true, "kinetic_energy": "Li 76%, O 23%", "motion": "stretches Li–O"}, {"frequency_cm-1": 414, "symmetry": "Au", "relative_intensity": 30, "raman_active": false, "kinetic_energy": "Li 58%, O 41%", "motion": "stretches Li–O"}, {"frequency_cm-1": 421, "symmetry": "Au", "relative_intensity": 19, "raman_active": false, "kinetic_energy": "Li 54%, O 44%", "motion": "stretches Li–O"}, {"frequency_cm-1": 428, "symmetry": "Ag", "relative_intensity": null, "raman_active": true, "kinetic_energy": "Li 76%, O 23%", "motion": "stretches Li–O"}, {"frequency_cm-1": 439, "symmetry": "Ag", "relative_intensity": null, "raman_active": true, "kinetic_energy": "O 52%, Li 47%"}, {"frequency_cm-1": 452, "symmetry": "Au", "relative_intensity": 51, "raman_active": false, "kinetic_energy": "Li 85%", "motion": "stretches Li–O"}, {"frequency_cm-1": 453, "symmetry": "Ag", "relative_intensity": null, "raman_active": true, "kinetic_energy": "Li 51%, O 46%", "motion": "stretches Li–O"}, {"frequency_cm-1": 459, "symmetry": "Au", "relative_intensity": 52, "raman_active": false, "kinetic_energy": "Li 53%, O 43%", "motion": "stretches Li–O"}, {"frequency_cm-1": 475, "symmetry": "Au", "relative_intensity": 100, "raman_active": false, "kinetic_energy": "O 67%, Li 30%", "motion": "stretches Pb–O and Li–O"}, {"frequency_cm-1": 477, "symmetry": "Ag", "relative_intensity": null, "raman_active": true, "kinetic_energy": "Li 71%, O 28%", "motion": "stretches Li–O"}, {"frequency_cm-1": 489, "symmetry": "Au", "relative_intensity": 37, "raman_active": false, "kinetic_energy": "Li 65%, O 33%", "motion": "stretches Li–O"}, {"frequency_cm-1": 496, "symmetry": "Ag", "relative_intensity": null, "raman_active": true, "kinetic_energy": "O 84%", "motion": "stretches Pb–O"}, {"frequency_cm-1": 504, "symmetry": "Au", "relative_intensity": 50, "raman_active": false, "kinetic_energy": "Li 75%, O 23%", "motion": "stretches Li–O"}, {"frequency_cm-1": 527, "symmetry": "Ag", "relative_intensity": null, "raman_active": true, "kinetic_energy": "Li 56%, O 41%", "motion": "stretches Li–O"}, {"frequency_cm-1": 528, "symmetry": "Ag", "relative_intensity": null, "raman_active": true, "kinetic_energy": "Li 85%", "motion": "stretches Li–O"}, {"frequency_cm-1": 539, "symmetry": "Au", "relative_intensity": 31, "raman_active": false, "kinetic_energy": "O 50%, Li 49%", "motion": "stretches Li–O and Pb–O"}, {"frequency_cm-1": 554, "symmetry": "Ag", "relative_intensity": null, "raman_active": true, "kinetic_energy": "Li 58%, O 40%", "motion": "stretches Li–O"}, {"frequency_cm-1": 559, "symmetry": "Au", "relative_intensity": 99, "raman_active": false, "kinetic_energy": "O 89%", "motion": "stretches Pb–O"}, {"frequency_cm-1": 572, "symmetry": "Ag", "relative_intensity": null, "raman_active": true, "kinetic_energy": "O 53%, Li 45%", "motion": "stretches Li–O and Pb–O"}, {"frequency_cm-1": 598, "symmetry": "Ag", "relative_intensity": null, "raman_active": true, "kinetic_energy": "O 87%", "motion": "stretches Pb–O"}, {"frequency_cm-1": 604, "symmetry": "Au", "relative_intensity": 7, "raman_active": false, "kinetic_energy": "O 53%, Li 46%", "motion": "stretches Li–O and Pb–O"}]}, "ground_state": {"method": "r²SCAN", "program": "dft", "energy_above_hull_meV_per_atom": 0, "magnetic_order": "none"}, "notes_on_the_results": {"notes": ["The second strongest line, at 559 cm⁻¹, is 99% as strong as the strongest, so a small error could make them change places.", "The Born charges, as means over directions and each element's atoms, are 1.24 for K, 1.01 for Li, 3.35 for Pb and −1.90 for O. A line's dipole needn't follow from the mean Born charges, since their principal values run from 0.60 to 1.34 for Li and from −2.66 to −1.37 for O."]}, "run_times": {"this_property": ["r²SCAN DFPT Γ-point phonons, permittivity and Born charges with their ground state (18 atoms, 72 k-points, further k-points of its own for the field's response): 92 s on 16 vCPUs (Intel Xeon)."]}}